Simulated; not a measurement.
{"material": "amorphous Zr₅₈Al₄₂ oxide", "nominal_atomic_percent": {"Al": 15.05, "O": 64.16, "Zr": 20.79}, "how_its_cells_were_made": "The learned potential PET-MAD-S 1.6 cooled 6 melts of about 101 atoms (starting temperature 3300 to 4100 K) at 73 to 91 K/ps, with its pressure corrected to DFT's, to 45% of their starting temperature, and then to 300 K in a few ps. VASP, in r²SCAN+rVV10 without spin, then relaxed each glass's atoms and volume at 0 K. Springs kept the hot anions from pairing. So fast a quench leaves more disorder than a real glass has, and the composition may really crystallise or unmix.", "cell": "Number 4 of 6. One cell's values scatter about the glass's.", "atoms_in_the_cell": {"Al": 14, "O": 63, "Zr": 21}, "structure": {"method": "A learned potential's quench, last relaxed in r²SCAN+rVV10 by our DFT code.", "cubic_cell_side_angstrom": 10.424, "positions_angstrom": {"Al": [[6.59, 3.06, 6.09], [8.6, 0.66, 1.42], [0.25, 5.01, 5.65], [2.24, 1.13, 2.18], [6.35, 5.82, 8.91], [3.64, 1.96, 5.67], [5.03, 8.19, 6.72], [3.85, 3.16, 1.76], [4.25, 7.37, 3.69], [9.38, 8.04, 1.01], [9.97, 7.91, 5.66], [0.09, 9.95, 3.29], [1.76, 7.61, 2.07], [10.02, 10.21, 9.05]], "O": [[8.28, 9.4, 1.61], [10.04, 6.35, 0.57], [4.67, 8.48, 4.97], [10.22, 7.1, 7.41], [9.42, 1.59, 5.53], [6.34, 9.49, 6.94], [6.62, 6.83, 4.22], [1.28, 8.45, 5.63], [4.85, 2.84, 6.63], [2.65, 2.15, 9.25], [4.31, 3.69, 0.18], [2.93, 3.41, 5.07], [2.46, 0.9, 6.37], [4.31, 0.81, 4.54], [0.14, 4.24, 7.22], [8.23, 8.03, 6.15], [1.75, 6.39, 8.94], [1.88, 5.63, 5.61], [1.3, 4.36, 10.22], [8.72, 10.09, 7.79], [6.84, 4.8, 1.19], [9.53, 9.35, 4.61], [1.05, 6.12, 2.77], [3.71, 4.58, 8.26], [9.28, 3.58, 9.33], [1.24, 0.85, 0.79], [0.08, 3.99, 4.14], [9.12, 1.01, 10.23], [7.35, 1.74, 7.23], [3.96, 1.32, 1.81], [2.13, 2.9, 2.38], [7.9, 4.58, 3.64], [7.41, 1.86, 1.97], [1.14, 9.36, 8.48], [3.43, 4.98, 1.92], [9.39, 3.56, 1.61], [8.4, 7.07, 2.25], [7.01, 2.02, 4.65], [6.44, 4.09, 8.87], [4.71, 0.88, 8.18], [3.48, 9.16, 7.12], [0.34, 1.4, 8.4], [2.87, 7.33, 0.75], [5.31, 7.16, 2.24], [5.01, 6.53, 9.83], [9.66, 0.99, 2.79], [5.91, 4.69, 5.49], [0.35, 8.68, 2.02], [6.52, 8.88, 9.53], [9.6, 6.27, 4.95], [5.59, 9.66, 1.87], [3.81, 6.83, 6.91], [6.34, 6.82, 7.35], [2.83, 8.28, 3.28], [1.7, 0.2, 3.57], [6.89, 10.02, 4.07], [8.13, 6.22, 9.04], [9.38, 8.66, 9.77], [6.31, 1.83, 9.99], [8.17, 4.01, 6.3], [4.04, 5.72, 4.17], [5.18, 3.21, 2.97], [3.64, 9.62, 9.87]], "Zr": [[2.24, 4.64, 3.56], [6.95, 8.42, 2.87], [6.53, 0.33, 8.66], [2.65, 0.31, 8.42], [0.69, 2.45, 10.19], [2.9, 9.66, 5.05], [9.55, 5.41, 2.47], [1.94, 7.68, 7.45], [8.04, 8.1, 8.22], [4.73, 8.39, 0.37], [4.65, 2.84, 8.87], [9.39, 2.6, 7.33], [3.16, 5.45, 10.23], [3.88, 4.92, 6.24], [8.83, 2.65, 3.75], [7.96, 10.41, 5.73], [7.57, 5.96, 5.69], [5.95, 5.1, 2.99], [10.28, 5.58, 9.11], [5.66, 1.08, 3.0], [7.6, 3.31, 0.19]]}}, "density": {"method": "The volume that VASP's r²SCAN+rVV10 gave after the learned potential's quench.", "known_error": "It was 4% from the measured density (root mean square) in 45 oxide glasses and dense films.", "g_per_cm3": 4.84}, "thermal_conductivity": {"method": "Calculated by the harmonic theory of Allen and Feldman, in r²SCAN+rVV10 without spin, by our plane-wave PAW DFT code. That relaxed the cell's atoms again at its volume, to 0.003 eV/Å, and found its force constants by perturbation theory, at 500 eV and Γ. They were interpolated to 4×4×4 wavevectors, with the long-ranged forces of the Born charges. A mode's diffusivity sums its couplings to the others by the heat flux, and we gave that sum's delta function a Gaussian's standard deviation of 1.3 meV, which is four spacings of the lower half of the modes. The modes have Bose–Einstein statistics, and the structure is frozen at every temperature. Anharmonicity, the long free paths of sound waves, any electrons' heat and a film's interfaces are left out.", "known_error": "It usually reads low, and it failed its check on films. For about 55 bulk oxide glasses at room temperature, it gave a median 0.8 of the measured value, and 0.65 to 1.1 for eight in ten. About a quarter of those were measured as diffusivities, which we multiplied by our own heat capacities. For 19 oxide and nitride films the median was 0.8 too, but that range was 0.5 to 1.6, and it predicted the changes between one laboratory's films no better than assuming none. In–Zn and In–Ga–Zn oxides read 0.45 to 0.75, and no oxide of Hf or Zr could be checked. Other temperatures are nearly unchecked, and the cold values can be much lower still, as Si₃N₄'s was at 100 K.", "at_300_k_w_per_m_k": 1.11, "along_x_y_and_z_at_300_k_w_per_m_k": [1.06, 1.27, 0.995], "by_temperature_w_per_m_k": {"100 K": 0.483, "150 K": 0.718, "200 K": 0.892, "250 K": 1.02, "300 K": 1.11, "400 K": 1.22, "500 K": 1.29, "600 K": 1.32}}, "dielectric_response": {"method": "Perturbation theory in r²SCAN+rVV10 by our DFT code, on a shifted 2×2×2 mesh, with the ions' part from the harmonic modes at Γ. One soft mode can dominate that part in a cell.", "known_error": "These weren't themselves checked against measurements. In 356 oxide cells both constants were a median 2% above those of a method in VASP, whose static constant erred by about 25% against measured oxides. That one was 1.6 to 1.8 times too high for five of nine films with much La or Zr, and only 0.4 to 0.6 of the four highest measured constants, those of Nb₂O₅, SrTa₂O₆, LaLuO₃ and a bismuth borate.", "electronic_dielectric_constant": 4.14, "static_dielectric_constant": 19.7, "mean_born_charges_e": {"Al": 2.93, "O": -2.32, "Zr": 5.01}}, "run_times": ["r²SCAN+rVV10 relaxation, perturbation theory with a field and Allen–Feldman sums in our DFT code (98 atoms): 395 s on 16 vCPUs (AMD EPYC)."]}